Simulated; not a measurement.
{"formula": "Sn3N4", "space_group": "Fd-3m", "property": "relaxed structure and ground state", "method": {"name": "optB86b-vdW", "program": "VASP 6.6.1", "in_general": "The crystal is relaxed with density functional theory in VASP, a plane-wave PAW code, using optB86b-vdW, a nonlocal van der Waals functional, with spin. DFT starts from a learned potential's guess (PET-MAD or PET-OMat) where that lies near the starting structure, and from the starting structure too where the guess goes far. A few collinear magnetic orders are tried wherever a moment survives, and the relaxation keeps the starting symmetry unless such an order lowers it. All this is at 0 K, for perfectly ordered crystals, without zero-point energy, spin–orbit coupling or a Hubbard U. VASP gives the energies, forces and stresses, and our own optimiser moves the atoms and the cell, with the stress corrected for the finite cutoff."}, "values": {"volume_Å3_per_atom": 13.42, "density_g_per_cm3": 7.29, "formation_energy_eV_per_atom": 0.061, "band_gap_eV": 0.35, "least_direct_gap_eV": 0.35, "magnetic_order": "none"}, "structure": {"origin_choice": 2, "cell": {"a": 9.091}, "sites": [["Sn", "8a", 0.125, 0.125, 0.125], ["Sn", "16d", 0.5, 0.5, 0.5], ["N", "32e", 0.259, 0.259, 0.259]], "relaxed_in": "optB86b-vdW", "starting_structure": "a calculated one from the Materials Project", "before_relaxation": {"space_group": "Fd-3m", "origin_choice": 2, "cell": {"a": 9.048}, "sites": [["Sn", "8a", 0.125, 0.125, 0.125], ["Sn", "16d", 0.5, 0.5, 0.5], ["N", "32e", 0.259, 0.259, 0.259]]}}, "notes_on_the_results": {"notes": ["Relaxed Sn₃N₄: space group Fd-3m, 14 atoms in the primitive cell, 13.42 Å³ per atom, 7.29 g/cm³", "Neighbours: Sn1 has 4 N at 2.11 Å [SnN₄ tetrahedron]. Sn2 has 6 N at 2.19 Å [SnN₆ octahedron, angles 86 to 94°]. N has 4 Sn (1 at 2.11 and 3 at 2.19 Å). The shortest Sn–Sn distance is 3.21 Å.", "Formation energy: 0.061 eV per atom, from white Sn (space group I4_1/amd; optB86b-vdW puts this form 23 meV per atom lower than grey Sn) and N₂ molecules.", "Magnetism: no moments survive from a start with parallel spins.", "Band gap (optB86b-vdW): 0.35 eV, direct, at Γ."]}, "run_times": {"this_calculation": ["VASP, optB86b-vdW single point, 2 runs (14 atoms): 23 s (3×3×3 k-mesh, spin-polarised, light settings) and 3.1 min (5×5×5 k-mesh) on 16 vCPUs.", "The learned potential PET-OMat, finite-difference Hessian to precondition DFT's relaxation (14 atoms): 8 s on 4 vCPUs (Intel Xeon).", "VASP, optB86b-vdW relaxation (14 atoms, 4×4×4 k-mesh, 5 steps): 3.3 min on 16 vCPUs (AMD EPYC).", "VASP, optB86b-vdW single point with band energies (14 atoms, 5×5×5 k-mesh, bands at 49 k-points): 3.9 min on 16 vCPUs (Intel Xeon).", "Together these used 2.9 vCPU-hours."]}}